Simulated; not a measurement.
{"series": "added O, on Ge(111), with one Cl on each top Ge atom", "what_changes": "the coverage", "about": "These values are gathered from the members' own records, and the series may have further members that aren't given here. A pair of members is compared in the methods that have both. The methods disagree on it if two put it in opposite orders, each by more than any stated margin, and it's otherwise too close to tell if one is within that margin. Signs are counted likewise. A percentage is null where the mean size is within the margin. Agreement between methods doesn't show that they're right.", "quantities": [{"quantity": "the mean energy of 1/2 O₂(g) → O(surface), in eV", "methods_and_checks": ["r²SCAN+rVV10, on the lowest structures that a search on learned potentials and DFT's relaxations found. A mean or a change counts from the starting surface. RPBE, rev-vdW-DF2 and HSE06 are single points on the r²SCAN+rVV10 structures and lattice, and of those only rev-vdW-DF2 has dispersion. The cell keeps the untreated lattice, so a modified layer can be strained. Energies have no zero-point, thermal or spin–orbit terms, and none is a barrier. Against measurements, r²SCAN+rVV10 overbound atoms on metals by a mean 12% of their bonds (28% for halogens), where RPBE erred by 5%, and its shifts of levels were off by 38%. Both missed our marks. No binding energy was checked on a semiconductor."], "members": [{"member": "0.8 per nm², or 1/9 for each (1×1) cell of the unreconstructed face", "note": "Back bonds broken in the cell: 1. Added atoms that lie beneath a neighbour: 0.", "r²SCAN+rVV10": -1.58, "RPBE": -0.88, "rev-vdW-DF2": -1.4, "HSE06": -1.31}, {"member": "1.6 per nm², or 2/9 for each (1×1) cell of the unreconstructed face", "note": "Back bonds broken in the cell: 2. Added atoms that lie beneath a neighbour: 1.", "r²SCAN+rVV10": -1.89, "RPBE": -1.29, "rev-vdW-DF2": -1.76, "HSE06": -1.65}, {"member": "2.4 per nm², or 1/3 for each (1×1) cell of the unreconstructed face", "note": "Back bonds broken in the cell: 3. Added atoms that lie beneath a neighbour: 2.", "r²SCAN+rVV10": -1.98, "RPBE": -1.32, "rev-vdW-DF2": -1.84, "HSE06": -1.71}, {"member": "7.2 per nm², or 1 for each (1×1) cell of the unreconstructed face", "note": "Back bonds broken in the cell: 9. Added atoms that lie beneath a neighbour: 6.", "r²SCAN+rVV10": -2.27, "RPBE": -1.69, "rev-vdW-DF2": -2.13, "HSE06": -2.03}, {"member": "14.4 per nm², or 2 for each (1×1) cell of the unreconstructed face", "note": "Back bonds broken in the cell: 21. Added atoms that lie beneath a neighbour: 12. Atoms other than H, N, O, S and halogens that lie over 1.2 Å from the starting places that they best match: 9 Ge (up to 3.1 Å; 3 lifted by over 1.5 Å, and at most 2.9). With so many moved, another matching of the atoms could give far fewer broken and new bonds. New bonds among the surface's own atoms: 3 Ge–Ge.", "r²SCAN+rVV10": -2.43, "RPBE": -1.93, "rev-vdW-DF2": -2.28, "HSE06": -2.25}, {"member": "21.7 per nm², or 3 for each (1×1) cell of the unreconstructed face", "note": "Back bonds broken in the cell: 28. Added atoms that lie beneath a neighbour: 15. Atoms other than H, N, O, S and halogens that lie over 1.2 Å from the starting places that they best match: 9 Ge (up to 6.8 Å; 7 lifted by over 1.5 Å, and at most 5.9). With so many moved, another matching of the atoms could give far fewer broken and new bonds.", "r²SCAN+rVV10": -2.54, "RPBE": -2.05, "rev-vdW-DF2": -2.37, "HSE06": -2.38}], "agreement": {"margin": 0.03, "all methods": {"on_each_member's_sign": {"agree": 6, "disagree": 0}, "on_each_pair's_order": {"agree": 14, "disagree": 0, "too_close_to_tell": 1}}, "RPBE against r²SCAN+rVV10": {"on_each_member's_sign": {"agree": 6, "disagree": 0}, "on_each_pair's_order": {"agree": 14, "disagree": 0, "too_close_to_tell": 1}, "mean_difference": 0.588, "mean_absolute_difference_as_percent_of_the_mean_size": 27.8, "mean_absolute_difference_in_changes_between_members_as_percent_of_their_mean_size": 23.1}, "rev-vdW-DF2 against r²SCAN+rVV10": {"on_each_member's_sign": {"agree": 6, "disagree": 0}, "on_each_pair's_order": {"agree": 15, "disagree": 0}, "mean_difference": 0.152, "mean_absolute_difference_as_percent_of_the_mean_size": 7.2, "mean_absolute_difference_in_changes_between_members_as_percent_of_their_mean_size": 5.2}, "HSE06 against r²SCAN+rVV10": {"on_each_member's_sign": {"agree": 6, "disagree": 0}, "on_each_pair's_order": {"agree": 15, "disagree": 0}, "mean_difference": 0.227, "mean_absolute_difference_as_percent_of_the_mean_size": 10.7, "mean_absolute_difference_in_changes_between_members_as_percent_of_their_mean_size": 12.2}}}, {"quantity": "the rise of the vacuum level over the slab's inside, in eV", "methods_and_checks": ["r²SCAN+rVV10, on the lowest structures that a search on learned potentials and DFT's relaxations found. A mean or a change counts from the starting surface. RPBE, rev-vdW-DF2 and HSE06 are single points on the r²SCAN+rVV10 structures and lattice, and of those only rev-vdW-DF2 has dispersion. The cell keeps the untreated lattice, so a modified layer can be strained. Energies have no zero-point, thermal or spin–orbit terms, and none is a barrier. Against measurements, r²SCAN+rVV10 overbound atoms on metals by a mean 12% of their bonds (28% for halogens), where RPBE erred by 5%, and its shifts of levels were off by 38%. Both missed our marks. No binding energy was checked on a semiconductor. A rebuilt layer's shift of levels depends on the structure that its search ended in, which all the methods share. In 76 such layers a second search moved it by a mean 22% (0.24 eV) in r²SCAN+rVV10, and by up to 2 eV, with a change of sign. It moved 78 plain overlayers' shifts by a mean 4%, and seven of those by 0.05 to 0.5 eV."], "members": [{"member": "0.8 per nm², or 1/9 for each (1×1) cell of the unreconstructed face", "r²SCAN+rVV10": 0.07, "RPBE": 0.06, "rev-vdW-DF2": 0.06, "HSE06": 0.08}, {"member": "1.6 per nm², or 2/9 for each (1×1) cell of the unreconstructed face", "r²SCAN+rVV10": 0.1, "RPBE": 0.09, "rev-vdW-DF2": 0.09, "HSE06": 0.11}, {"member": "2.4 per nm², or 1/3 for each (1×1) cell of the unreconstructed face", "r²SCAN+rVV10": -0.06, "RPBE": -0.06, "rev-vdW-DF2": -0.06, "HSE06": -0.07}, {"member": "7.2 per nm², or 1 for each (1×1) cell of the unreconstructed face", "r²SCAN+rVV10": 0.14, "RPBE": 0.13, "rev-vdW-DF2": 0.14, "HSE06": 0.14}, {"member": "14.4 per nm², or 2 for each (1×1) cell of the unreconstructed face", "r²SCAN+rVV10": -0.14, "RPBE": -0.12, "rev-vdW-DF2": -0.1, "HSE06": -0.15}, {"member": "21.7 per nm², or 3 for each (1×1) cell of the unreconstructed face", "r²SCAN+rVV10": -0.38, "RPBE": -0.35, "rev-vdW-DF2": -0.31, "HSE06": -0.4}], "agreement": {"margin": 0.03, "all methods": {"on_each_member's_sign": {"agree": 6, "disagree": 0}, "on_each_pair's_order": {"agree": 13, "disagree": 0, "too_close_to_tell": 2}}, "RPBE against r²SCAN+rVV10": {"on_each_member's_sign": {"agree": 6, "disagree": 0}, "on_each_pair's_order": {"agree": 14, "disagree": 0, "too_close_to_tell": 1}, "mean_difference": 0.00333, "mean_absolute_difference_as_percent_of_the_mean_size": 9.0, "mean_absolute_difference_in_changes_between_members_as_percent_of_their_mean_size": 8.7}, "rev-vdW-DF2 against r²SCAN+rVV10": {"on_each_member's_sign": {"agree": 6, "disagree": 0}, "on_each_pair's_order": {"agree": 14, "disagree": 0, "too_close_to_tell": 1}, "mean_difference": 0.015, "mean_absolute_difference_as_percent_of_the_mean_size": 14.6, "mean_absolute_difference_in_changes_between_members_as_percent_of_their_mean_size": 15.9}, "HSE06 against r²SCAN+rVV10": {"on_each_member's_sign": {"agree": 6, "disagree": 0}, "on_each_pair's_order": {"agree": 13, "disagree": 0, "too_close_to_tell": 2}, "mean_difference": -0.00333, "mean_absolute_difference_as_percent_of_the_mean_size": 6.7, "mean_absolute_difference_in_changes_between_members_as_percent_of_their_mean_size": 6.4}}}, {"quantity": "the energy to take off GeCl(g), in eV", "methods_and_checks": ["r²SCAN+rVV10. Each value is one local removal from the lowest structure that a search found, with ligands from within 5 Å. What stays behind was only relaxed, so a value is an upper bound, and can jump by several eV between members with the atom that was within reach and how well its hole heals. All the methods share those structures, so their agreement doesn't make such a jump a trend in etching. None has been checked against a measurement. RPBE, rev-vdW-DF2 and HSE06 are single points on the r²SCAN+rVV10 structures and lattice, and of those only rev-vdW-DF2 has dispersion. The cell keeps the untreated lattice, so a modified layer can be strained. Energies have no zero-point, thermal or spin–orbit terms, and none is a barrier."], "members": [{"member": "0.8 per nm², or 1/9 for each (1×1) cell of the unreconstructed face", "note": "Bonds cut: 2 Ge–Ge and 1 Ge–O. It had 1 of its 1 ligand already. Its own record lists a doubt.", "r²SCAN+rVV10": 3.75, "RPBE": 1.7, "rev-vdW-DF2": 2.71, "HSE06": 3.28}, {"member": "1.6 per nm², or 2/9 for each (1×1) cell of the unreconstructed face", "note": "Bonds cut: 2 Ge–Ge and 1 Ge–O. It had 1 of its 1 ligand already. Its own record lists a doubt.", "r²SCAN+rVV10": 3.99, "RPBE": 2.09, "rev-vdW-DF2": 3.12, "HSE06": 3.47}, {"member": "2.4 per nm², or 1/3 for each (1×1) cell of the unreconstructed face", "note": "Bonds cut: 2 Ge–Ge and 1 Ge–O. It had 1 of its 1 ligand already.", "r²SCAN+rVV10": 3.06, "RPBE": 1.37, "rev-vdW-DF2": 2.53, "HSE06": 2.46}, {"member": "7.2 per nm², or 1 for each (1×1) cell of the unreconstructed face", "note": "Bonds cut: 3 Ge–Ge. It had 1 of its 1 ligand already. Its own record lists a doubt.", "r²SCAN+rVV10": 4.76, "RPBE": 2.7, "rev-vdW-DF2": 3.75, "HSE06": 4.32}], "agreement": {"margin": 0.03, "all methods": {"on_each_member's_sign": {"agree": 4, "disagree": 0}, "on_each_pair's_order": {"agree": 6, "disagree": 0}}, "RPBE against r²SCAN+rVV10": {"on_each_member's_sign": {"agree": 4, "disagree": 0}, "on_each_pair's_order": {"agree": 6, "disagree": 0}, "mean_difference": -1.92, "mean_absolute_difference_as_percent_of_the_mean_size": 49.5, "mean_absolute_difference_in_changes_between_members_as_percent_of_their_mean_size": 23.6}, "rev-vdW-DF2 against r²SCAN+rVV10": {"on_each_member's_sign": {"agree": 4, "disagree": 0}, "on_each_pair's_order": {"agree": 6, "disagree": 0}, "mean_difference": -0.863, "mean_absolute_difference_as_percent_of_the_mean_size": 22.2, "mean_absolute_difference_in_changes_between_members_as_percent_of_their_mean_size": 31.3}, "HSE06 against r²SCAN+rVV10": {"on_each_member's_sign": {"agree": 4, "disagree": 0}, "on_each_pair's_order": {"agree": 6, "disagree": 0}, "mean_difference": -0.507, "mean_absolute_difference_as_percent_of_the_mean_size": 13.0, "mean_absolute_difference_in_changes_between_members_as_percent_of_their_mean_size": 9.9}}}, {"quantity": "the energy to take off GeO(g), in eV", "methods_and_checks": ["r²SCAN+rVV10. Each value is one local removal from the lowest structure that a search found, with ligands from within 5 Å. What stays behind was only relaxed, so a value is an upper bound, and can jump by several eV between members with the atom that was within reach and how well its hole heals. All the methods share those structures, so their agreement doesn't make such a jump a trend in etching. None has been checked against a measurement. RPBE, rev-vdW-DF2 and HSE06 are single points on the r²SCAN+rVV10 structures and lattice, and of those only rev-vdW-DF2 has dispersion. The cell keeps the untreated lattice, so a modified layer can be strained. Energies have no zero-point, thermal or spin–orbit terms, and none is a barrier."], "members": [{"member": "0.8 per nm², or 1/9 for each (1×1) cell of the unreconstructed face", "note": "Bonds cut: 2 Ge–Ge, 1 Ge–Cl and 1 Ge–O. It had 1 of its 1 ligand already. Its own record lists a doubt.", "r²SCAN+rVV10": 3.56, "RPBE": 1.74, "rev-vdW-DF2": 2.43, "HSE06": 3.29}, {"member": "1.6 per nm², or 2/9 for each (1×1) cell of the unreconstructed face", "note": "Bonds cut: 3 Ge–Ge, 1 Ge–Cl and 2 Ge–O. It had none of its 1 ligand, and took 1 from other atoms. Its own record lists a doubt.", "r²SCAN+rVV10": 3.27, "RPBE": 1.39, "rev-vdW-DF2": 2.17, "HSE06": 2.98}, {"member": "2.4 per nm², or 1/3 for each (1×1) cell of the unreconstructed face", "note": "Bonds cut: 2 Ge–Ge and 2 Ge–O. It had 1 of its 1 ligand already.", "r²SCAN+rVV10": 2.58, "RPBE": 0.84, "rev-vdW-DF2": 1.75, "HSE06": 2.16}, {"member": "7.2 per nm², or 1 for each (1×1) cell of the unreconstructed face", "note": "Bonds cut: 3 Ge–Ge, 1 Ge–Cl and 2 Ge–O. It had none of its 1 ligand, and took 1 from other atoms.", "r²SCAN+rVV10": 3.97, "RPBE": 2.5, "rev-vdW-DF2": 2.97, "HSE06": 3.82}, {"member": "14.4 per nm², or 2 for each (1×1) cell of the unreconstructed face", "note": "Bonds cut: 1 Ge–Cl and 4 Ge–O. It had 1 of its 1 ligand already. Its own record lists a doubt.", "r²SCAN+rVV10": 4.96, "RPBE": 3.19, "rev-vdW-DF2": 3.89, "HSE06": 5.01}, {"member": "21.7 per nm², or 3 for each (1×1) cell of the unreconstructed face", "note": "Bonds cut: 1 Ge–Cl and 3 Ge–O. It had 1 of its 1 ligand already.", "r²SCAN+rVV10": 7.49, "RPBE": 5.73, "rev-vdW-DF2": 6.35, "HSE06": 7.15}], "agreement": {"margin": 0.03, "all methods": {"on_each_member's_sign": {"agree": 6, "disagree": 0}, "on_each_pair's_order": {"agree": 15, "disagree": 0}}, "RPBE against r²SCAN+rVV10": {"on_each_member's_sign": {"agree": 6, "disagree": 0}, "on_each_pair's_order": {"agree": 15, "disagree": 0}, "mean_difference": -1.74, "mean_absolute_difference_as_percent_of_the_mean_size": 40.4, "mean_absolute_difference_in_changes_between_members_as_percent_of_their_mean_size": 7.7}, "rev-vdW-DF2 against r²SCAN+rVV10": {"on_each_member's_sign": {"agree": 6, "disagree": 0}, "on_each_pair's_order": {"agree": 15, "disagree": 0}, "mean_difference": -1.05, "mean_absolute_difference_as_percent_of_the_mean_size": 24.3, "mean_absolute_difference_in_changes_between_members_as_percent_of_their_mean_size": 6.6}, "HSE06 against r²SCAN+rVV10": {"on_each_member's_sign": {"agree": 6, "disagree": 0}, "on_each_pair's_order": {"agree": 15, "disagree": 0}, "mean_difference": -0.237, "mean_absolute_difference_as_percent_of_the_mean_size": 5.9, "mean_absolute_difference_in_changes_between_members_as_percent_of_their_mean_size": 9.8}}}, {"quantity": "the energy to take off GeCl₂(g), in eV", "methods_and_checks": ["r²SCAN+rVV10. Each value is one local removal from the lowest structure that a search found, with ligands from within 5 Å. What stays behind was only relaxed, so a value is an upper bound, and can jump by several eV between members with the atom that was within reach and how well its hole heals. All the methods share those structures, so their agreement doesn't make such a jump a trend in etching. None has been checked against a measurement. RPBE, rev-vdW-DF2 and HSE06 are single points on the r²SCAN+rVV10 structures and lattice, and of those only rev-vdW-DF2 has dispersion. The cell keeps the untreated lattice, so a modified layer can be strained. Energies have no zero-point, thermal or spin–orbit terms, and none is a barrier."], "members": [{"member": "14.4 per nm², or 2 for each (1×1) cell of the unreconstructed face", "note": "Bonds cut: 2 Ge–O. It had 2 of its 2 ligands already.", "r²SCAN+rVV10": 1.95, "RPBE": 0.43, "rev-vdW-DF2": 1.41, "HSE06": 1.27}, {"member": "21.7 per nm², or 3 for each (1×1) cell of the unreconstructed face", "note": "Bonds cut: 2 Ge–O. It had 2 of its 2 ligands already.", "r²SCAN+rVV10": 5.37, "RPBE": 4.14, "rev-vdW-DF2": 4.6, "HSE06": 5.04}], "agreement": {"margin": 0.03, "all methods": {"on_each_member's_sign": {"agree": 2, "disagree": 0}, "on_each_pair's_order": {"agree": 1, "disagree": 0}}, "RPBE against r²SCAN+rVV10": {"on_each_member's_sign": {"agree": 2, "disagree": 0}, "on_each_pair's_order": {"agree": 1, "disagree": 0}, "mean_difference": -1.38, "mean_absolute_difference_as_percent_of_the_mean_size": 37.6, "mean_absolute_difference_in_changes_between_members_as_percent_of_their_mean_size": 8.5}, "rev-vdW-DF2 against r²SCAN+rVV10": {"on_each_member's_sign": {"agree": 2, "disagree": 0}, "on_each_pair's_order": {"agree": 1, "disagree": 0}, "mean_difference": -0.655, "mean_absolute_difference_as_percent_of_the_mean_size": 17.9, "mean_absolute_difference_in_changes_between_members_as_percent_of_their_mean_size": 6.7}, "HSE06 against r²SCAN+rVV10": {"on_each_member's_sign": {"agree": 2, "disagree": 0}, "on_each_pair's_order": {"agree": 1, "disagree": 0}, "mean_difference": -0.505, "mean_absolute_difference_as_percent_of_the_mean_size": 13.8, "mean_absolute_difference_in_changes_between_members_as_percent_of_their_mean_size": 10.2}}}]}